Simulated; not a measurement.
{"property": "hyperfine couplings of a paramagnetic defect, as ESR and ENDOR would see them", "host": "4H-SiC", "formula": "SiC", "defect": "Cl on a site of C next to P on a site of Si", "symbol": "Cl_C–P_Si", "charge": -1, "spin_S": "1/2", "lies_on": "the hexagonal site of C and the quasi-cubic site of Si", "method": "Every coupling is calculated by DFT, and not measured, in the plane-wave PAW program VASP 6.6.1 (a patched build), with the tensors as in Szász, Hornos, Marsman and Gali (Phys. Rev. B 88, 075202). Each is under its method's name: the screened hybrid HSE06; DD-PBE0, an unscreened hybrid with a share of 1/ε∞ = 0.151 of exact exchange (with ε∞ from r²SCAN in our DFT code); the meta-GGA r²SCAN; or the GGA PBEsol. With less exact exchange a trapped carrier tends to spread further. The cell has 160 sites, on r²SCAN's lattice from our DFT code, with the Γ point alone, a cutoff of 400 eV and the PAW files C, Cl_GW, P_GW and Si_GW. The starting structure and the spin came from an earlier search over sites, shapes and spins, in r²SCAN and HSE06 in our DFT code. HSE06 relaxed it at that spin, aiming at forces under 0.05 eV/Å. Each method was then made self-consistent at that one structure and spin, from HSE06's orbitals. To show the one k-point's error, which is probably smaller in the hybrids, PBEsol was also run on a 2×2×2 Monkhorst–Pack mesh. The contact term includes VASP's perturbative term for the core's polarisation at C, which VASP finds with a GGA's potential in every method. It leaves out the frozen core's polarisation at Cl, P and Si. The calculation is scalar-relativistic, with no spin–orbit coupling, and so has no g shift and no orbital term. It has no vibrations either. Nuclear spins, moments and abundances are from EasySpin's table, after Stone (IAEA INDC(NDS)-0658 and 0650).", "lab_check": "For nuclei other than transition-metal guests' own, the method passed its check against 73 measured couplings of 45 centres: HSE06's median error in a coupling's size was 7%, with 65 within 30%. DD-PBE0's was 7%, r²SCAN's 10% and PBEsol's 19%. HSE06's median error in 16 measured quadrupole couplings' sizes was 8%, and 58 of 71 centres had the point group of their source's model. Signs weren't checked, and many of the measured values were read from abstracts or from others' tables. Another 8 measured centres have no finished calculation.", "known_error": "In tests in HSE06 on a few centres, the largest coupling of the atom with the most spin changed by up to 7% in a cell twice as large (5 centres, in SiC, AlN, Si₃N₄ and HfO₂), by up to 3% with a higher cutoff and finer grids (9 centres), and by under 1% when relaxed further (10). In the first two of those tests, weaker couplings changed by up to 11% and 6%. All of those were at the Γ point. For five more centres in smaller cells of InGaZnO₄, In₂O₃ and ZnO, three of them at a mean-value point, the higher cutoff and finer grids changed none by over 4%. In narrower gaps the spin reaches further, and the errors are larger: for Se⁺ in Si, in PBEsol, 512 sites on a mesh changed the nearest Si's coupling by about 20%, and a weaker one by over a factor of two. Each PAW file was tested on a few small radicals or free ions, against all-electron X2C in PySCF in the same functional, with the coupling's operator by our own code. Each isotope below has VASP's error in a for the worst test with s-like spin, and for the worst with pure p or d spin, whose a comes from polarisation alone, where there was such a test. Those errors are percentages of the all-electron HSE06 value, and a positive one lies on the side away from zero. With p or d spin, much of r²SCAN's and PBEsol's difference from HSE06 in a is this error in the core's treatment, so b and the atoms' spins compare the functionals more fairly. The field gradients weren't tested in that way. Quadrupole couplings of B, Zn, Ga, Ge and In may be somewhat off. Searching 61 defects again, with three times the random moves, found a lower state at 7 of their 183 stable charges (4%).", "definitions": "Couplings are for H = S·A·I, with the state's whole spin S, and include the sign of the isotope's magnetic moment. The isotropic part a is the contact term. The axial part b is half of the dipolar principal value of largest size, so an axial tensor has a + 2b along its axis and a − b across it. At g = 2, 28.0 MHz splits a line by 1 mT. Vzz is the electric field gradient's principal value of largest size, and η is |Vxx − Vyy|/|Vzz|. In the methods other than HSE06, b and Vzz are from the principal values whose axes lie nearest to HSE06's. An atom's spin is the net spin, in electrons, of all the space that is nearer to it than to any other atom, so a vacancy's is shared among its neighbours. The parts by angular momentum are those within its PAW sphere, which misses much of a diffuse orbital and can take in some of a neighbour's. Places are in Å from the defect's middle. They and the axes are in the Cartesian frame of the primitive cell below. A small v is a vacancy.", "structure_in_HSE06": {"in_words": "One Cl lies on a 4-fold site of C, with 3 Si at 2.11 to 2.62 Å and 1 P at 2.72 Å. One P lies 0.81 Å from a 4-fold site of Si, with 3 C at 1.80 to 1.81 Å and 3 Si at 2.47 to 2.48 Å. Those two atoms are 2.72 Å apart. Of the host's other atoms, these have drawn together: Si–Si from 3.08 to 2.49 Å, Si–Si from 3.08 to 2.50 Å and Si–Si from 3.08 to 2.50 Å.", "atoms_as_element_x_y_z_spin": ["Cl -1.11 0.64 -0.45 0.02", "P 1.11 -0.64 0.45 0.00", "C 0.46 -2.06 -0.46 0.00", "C 2.01 0.63 -0.45 0.00", "C 0.46 -0.26 2.09 0.00", "Si -1.10 2.64 0.25 0.01", "Si -3.08 -0.51 0.35 0.30", "Si 2.03 -2.92 0.19 0.00", "Si 2.04 -1.18 2.68 0.00", "Si 3.56 -0.30 0.19 0.00", "Si -1.09 0.63 -3.07 0.00"]}, "spin_on_all_atoms_by_element": {"HSE06": {"C": 0.29, "Cl": 0.02, "P": 0.0, "Si": 0.68}, "DD-PBE0": {"C": 0.29, "Cl": 0.02, "P": 0.0, "Si": 0.68}, "r²SCAN": {"C": 0.29, "Cl": 0.02, "P": 0.0, "Si": 0.68}, "PBEsol": {"C": 0.31, "Cl": 0.02, "P": 0.01, "Si": 0.66}, "PBEsol on the mesh": {"C": 0.32, "Cl": 0.02, "P": 0.01, "Si": 0.65}}, "isotopes": {"³⁵Cl": {"I": "3/2", "γ/2π_MHz/T": 4.177, "Q_barn": -0.0817, "natural_abundance_percent": 75.78, "tests_on_radicals": {"with s-like spin": {"all_electron_a_in_HSE06_MHz": 75.1, "VASP's_error_percent": {"HSE06": 2, "r²SCAN": -10, "PBEsol": 9}}, "with pure p spin": {"all_electron_a_in_HSE06_MHz": -17.0, "VASP's_error_percent": {"HSE06": -28, "r²SCAN": 82, "PBEsol": -97}}, "VASP's_error_in_b_in_HSE06_percent": 0}}, "³¹P": {"I": "1/2", "γ/2π_MHz/T": 17.251, "natural_abundance_percent": 100.0, "tests_on_radicals": {"with s-like spin": {"all_electron_a_in_HSE06_MHz": 1159, "VASP's_error_percent": {"HSE06": 2, "r²SCAN": -4, "PBEsol": 3}}, "with pure p spin": {"all_electron_a_in_HSE06_MHz": 131, "VASP's_error_percent": {"HSE06": 14, "r²SCAN": -21, "PBEsol": 31}}, "VASP's_error_in_b_in_HSE06_percent": -1}}, "²⁹Si": {"I": "1/2", "γ/2π_MHz/T": -8.465, "natural_abundance_percent": 4.6832, "tests_on_radicals": {"with s-like spin": {"all_electron_a_in_HSE06_MHz": -416, "VASP's_error_percent": {"HSE06": 1, "r²SCAN": -5, "PBEsol": 2}}, "with pure p spin": {"all_electron_a_in_HSE06_MHz": -145, "VASP's_error_percent": {"HSE06": 3, "r²SCAN": -15, "PBEsol": 8}}, "VASP's_error_in_b_in_HSE06_percent": -1}}, "¹³C": {"I": "1/2", "γ/2π_MHz/T": 10.708, "natural_abundance_percent": 1.07, "tests_on_radicals": {"with s-like spin": {"all_electron_a_in_HSE06_MHz": 288, "VASP's_error_percent": {"HSE06": 1, "r²SCAN": 9, "PBEsol": 5}}, "with pure p spin": {"all_electron_a_in_HSE06_MHz": 83.2, "VASP's_error_percent": {"HSE06": 5, "r²SCAN": 40, "PBEsol": 19}}, "VASP's_error_in_b_in_HSE06_percent": 3}}}, "about_the_shells": "No symmetry was imposed on the runs. The approximate point group has those of the crystal's operations that keep the nearby atoms within 0.07 Å (0.2 Å in a flexible network, if its bonds match), and the main spins and their couplings within 15%, in HSE06 or on a mesh if one was run. Spins and tensors are averaged over it, since the supercell and its k-point often have less symmetry than the defect. Where they split like nuclei by more than that, the group found is too low. A shell is the nuclei of one element that lie about as far from the defect's middle and whose principal values match within about 5% of the largest, by symmetry or by chance. Its values are their mean, and its place, neighbours and axis are those of one of them. Only the defect's own atoms, those with the most spin and the most strongly coupled are given, and none that lies nearly as close to the defect's image in the next cell. The values are for one frozen structure, whose spin can be gathered on fewer atoms than ESR finds. A real centre that hops or tunnels between like distortions shows their average, and one on another of the host's sites may differ.", "approximate_point_group": "C1", "shells": [{"nucleus": "³⁵Cl", "count": 1, "role": "the defect's own", "place_Å": "-1.11 0.64 -0.45", "from_the_nearest_atom_with_the_most_spin_Å": 2.41, "neighbours": "2 Si at 2.11 to 2.41 Å", "spin_on_each_atom": {"HSE06": 0.021, "DD-PBE0": 0.021, "r²SCAN": 0.02, "PBEsol": 0.02, "PBEsol on the mesh": 0.022}, "spin_in_its_sphere_in_HSE06": {"s": 0.003, "p": 0.011, "d": 0.002}, "isotropic_a_MHz": {"HSE06": 28.6, "DD-PBE0": 27.4, "r²SCAN": 26.8, "PBEsol": 24.1, "PBEsol on the mesh": 29.9}, "axial_b_MHz": {"HSE06": 3.08, "DD-PBE0": 3.03, "r²SCAN": 2.82, "PBEsol": 2.85, "PBEsol on the mesh": 2.83}, "principal_values_in_HSE06_MHz": [34.8, 25.6, 25.4], "axis_of_b_in_HSE06": "0.82 0.23 -0.52", "quadrupole_coupling_eQVzz/h_MHz": {"HSE06": -24.5, "DD-PBE0": -24.2, "r²SCAN": -23.8, "PBEsol": -23.0, "PBEsol on the mesh": -23.5}, "η_in_HSE06": 0.62}, {"nucleus": "³¹P", "count": 1, "role": "the defect's own", "caution": "Some of these results are doubtful; see the notes after them.", "place_Å": "1.11 -0.64 0.45", "from_the_nearest_atom_with_the_most_spin_Å": 4.19, "neighbours": "3 C at 1.80 to 1.81 Å and 3 Si at 2.47 to 2.48 Å", "spin_on_each_atom": {"HSE06": 0.004, "DD-PBE0": 0.004, "r²SCAN": 0.004, "PBEsol": 0.007, "PBEsol on the mesh": 0.011}, "spin_in_its_sphere_in_HSE06": {"p": 0.002, "d": 0.001}, "isotropic_a_MHz": {"HSE06": 1.45, "DD-PBE0": 1.48, "r²SCAN": 1.81, "PBEsol": 2.64, "PBEsol on the mesh": 3.73}, "axial_b_MHz": {"HSE06": 1.63, "DD-PBE0": 1.87, "r²SCAN": 1.84, "PBEsol": 2.77, "PBEsol on the mesh": 4.92}, "principal_values_in_HSE06_MHz": [4.7, -0.38, 0.01], "axis_of_b_in_HSE06": "0.75 -0.64 0.16", "notes_on_the_results": {"caution": ["Between the one k-point and the mesh, PBEsol differs by over a third in this shell's largest hyperfine coupling, so every method is rough there."]}}, {"nucleus": "²⁹Si", "count": 1, "role": "the one with the most spin in HSE06", "place_Å": "-3.08 -0.51 0.35", "neighbours": "3 C at 1.83 to 1.84 Å and 1 Cl at 2.41 Å", "spin_on_each_atom": {"HSE06": 0.299, "DD-PBE0": 0.286, "r²SCAN": 0.297, "PBEsol": 0.243, "PBEsol on the mesh": 0.247}, "spin_in_its_sphere_in_HSE06": {"s": 0.012, "p": 0.117, "d": 0.018}, "isotropic_a_MHz": {"HSE06": -89.0, "DD-PBE0": -81.2, "r²SCAN": -103, "PBEsol": -69.6, "PBEsol on the mesh": -64.9}, "axial_b_MHz": {"HSE06": -40.6, "DD-PBE0": -39.1, "r²SCAN": -39.5, "PBEsol": -33.7, "PBEsol on the mesh": -35.1}, "principal_values_in_HSE06_MHz": [-170, -48.5, -48.3], "axis_of_b_in_HSE06": "0.81 0.48 -0.33"}, {"nucleus": "¹³C", "count": 1, "place_Å": "-4.22 0.66 -0.47", "from_the_nearest_atom_with_the_most_spin_Å": 1.83, "neighbours": "4 Si at 1.83 to 1.89 Å", "spin_on_each_atom": {"HSE06": 0.033, "DD-PBE0": 0.033, "r²SCAN": 0.032, "PBEsol": 0.031, "PBEsol on the mesh": 0.03}, "spin_in_its_sphere_in_HSE06": {"s": 0.004, "p": 0.008}, "isotropic_a_MHz": {"HSE06": 27.2, "DD-PBE0": 26.6, "r²SCAN": 31.2, "PBEsol": 24.1, "PBEsol on the mesh": 18.7}, "core's_part_of_a_in_HSE06_MHz": -1.04, "axial_b_MHz": {"HSE06": 2.52, "DD-PBE0": 2.46, "r²SCAN": 2.63, "PBEsol": 2.26, "PBEsol on the mesh": 2.19}, "principal_values_in_HSE06_MHz": [32.3, 24.9, 24.5], "axis_of_b_in_HSE06": "0.20 0.77 -0.61"}, {"nucleus": "¹³C", "count": 1, "place_Å": "-4.18 -1.16 4.58", "from_the_nearest_atom_with_the_most_spin_Å": 4.42, "neighbours": "4 Si at 1.88 to 1.90 Å", "spin_on_each_atom": {"HSE06": 0.016, "DD-PBE0": 0.016, "r²SCAN": 0.016, "PBEsol": 0.015, "PBEsol on the mesh": 0.017}, "spin_in_its_sphere_in_HSE06": {"s": 0.004, "p": 0.008}, "isotropic_a_MHz": {"HSE06": 25.6, "DD-PBE0": 25.5, "r²SCAN": 25.8, "PBEsol": 25.0, "PBEsol on the mesh": 24.1}, "core's_part_of_a_in_HSE06_MHz": -0.95, "axial_b_MHz": {"HSE06": 1.49, "DD-PBE0": 1.47, "r²SCAN": 1.5, "PBEsol": 1.36, "PBEsol on the mesh": 1.61}, "principal_values_in_HSE06_MHz": [28.6, 24.2, 24.1], "axis_of_b_in_HSE06": "-0.06 -0.03 1.00"}, {"nucleus": "²⁹Si", "count": 1, "place_Å": "-4.19 -2.93 0.18", "from_the_nearest_atom_with_the_most_spin_Å": 2.68, "neighbours": "4 C at 1.88 to 1.89 Å", "spin_on_each_atom": {"HSE06": 0.059, "DD-PBE0": 0.058, "r²SCAN": 0.057, "PBEsol": 0.053, "PBEsol on the mesh": 0.052}, "spin_in_its_sphere_in_HSE06": {"s": 0.003, "p": 0.002, "d": 0.014}, "isotropic_a_MHz": {"HSE06": -25.2, "DD-PBE0": -25.6, "r²SCAN": -23.0, "PBEsol": -26.8, "PBEsol on the mesh": -26.7}, "axial_b_MHz": {"HSE06": -1.46, "DD-PBE0": -1.52, "r²SCAN": -1.31, "PBEsol": -1.6, "PBEsol on the mesh": -1.45}, "principal_values_in_HSE06_MHz": [-28.2, -23.9, -23.7], "axis_of_b_in_HSE06": "-0.18 0.82 0.54"}, {"nucleus": "¹³C", "count": 1, "caution": "Some of these results are doubtful; see the notes after them.", "place_Å": "-2.63 -2.08 -0.47", "from_the_nearest_atom_with_the_most_spin_Å": 1.84, "neighbours": "4 Si at 1.84 to 1.89 Å", "spin_on_each_atom": {"HSE06": 0.034, "DD-PBE0": 0.034, "r²SCAN": 0.033, "PBEsol": 0.033, "PBEsol on the mesh": 0.031}, "spin_in_its_sphere_in_HSE06": {"s": 0.003, "p": 0.009}, "isotropic_a_MHz": {"HSE06": 22.1, "DD-PBE0": 21.4, "r²SCAN": 26.2, "PBEsol": 19.5, "PBEsol on the mesh": 10.8}, "core's_part_of_a_in_HSE06_MHz": -1.46, "axial_b_MHz": {"HSE06": 2.82, "DD-PBE0": 2.77, "r²SCAN": 2.94, "PBEsol": 2.58, "PBEsol on the mesh": 2.68}, "principal_values_in_HSE06_MHz": [27.7, 19.4, 19.2], "axis_of_b_in_HSE06": "0.79 -0.17 -0.58", "notes_on_the_results": {"caution": ["Between the one k-point and the mesh, PBEsol differs by over a third in this shell's largest hyperfine coupling, so every method is rough there."]}}, {"nucleus": "²⁹Si", "count": 1, "place_Å": "-4.20 -1.17 2.68", "from_the_nearest_atom_with_the_most_spin_Å": 2.67, "neighbours": "4 C at 1.88 to 1.90 Å", "spin_on_each_atom": {"HSE06": 0.065, "DD-PBE0": 0.064, "r²SCAN": 0.063, "PBEsol": 0.058, "PBEsol on the mesh": 0.057}, "spin_in_its_sphere_in_HSE06": {"p": 0.003, "d": 0.016}, "isotropic_a_MHz": {"HSE06": -2.78, "DD-PBE0": -2.77, "r²SCAN": -0.56, "PBEsol": -4.13, "PBEsol on the mesh": -5.72}, "axial_b_MHz": {"HSE06": -1.93, "DD-PBE0": -2.0, "r²SCAN": -1.84, "PBEsol": -2.05, "PBEsol on the mesh": -1.83}, "principal_values_in_HSE06_MHz": [-6.64, -0.92, -0.78], "axis_of_b_in_HSE06": "0.18 0.12 0.98"}], "agreement_between_methods": {"about": "Each is against HSE06. The overlap is 1 − Σ|s − s′|/Σ(|s| + |s′|) over all atoms, and is 1 where their spins are the same. The counts and the mean are over the shells above that have a principal value of 5 MHz or more in HSE06, and the mean is of the changes' sizes, in the principal value whose axis lies nearest to that of HSE06's largest.", "DD-PBE0": {"overlap_of_the_atoms'_spins": 0.98, "shells_with_the_same_sign_of_a": "7 of 7", "same_strongest_shell": true, "mean_change_in_the_largest_principal_value_percent": 3}, "r²SCAN": {"overlap_of_the_atoms'_spins": 0.99, "shells_with_the_same_sign_of_a": "7 of 7", "same_strongest_shell": true, "mean_change_in_the_largest_principal_value_percent": 13}, "PBEsol": {"overlap_of_the_atoms'_spins": 0.91, "shells_with_the_same_sign_of_a": "7 of 7", "same_strongest_shell": true, "mean_change_in_the_largest_principal_value_percent": 13}}, "host_crystal": {"space_group": "P6_3mc", "primitive_cell_Å": ["3.0779 0.0000 0.0000", "-1.5390 2.6655 0.0000", "0.0000 0.0000 10.0772"], "supercell_matrix": [[0, 4, 0], [2, -1, -1], [-5, -2, 0]], "nearest_image_Å": 12.3}, "run_times": ["a rough start in PBEsol or PBEsol+U, an HSE06 relaxation, and the couplings in HSE06 and then in the three other methods, and in PBEsol on a mesh, in VASP (160 atoms): 3,617 s on 16 vCPUs (AMD EPYC)."]}